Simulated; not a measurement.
{"formula": "Rb4U3SnS12", "space_group": "Im-3m", "property": "spin–orbit splittings at the band edges", "method": {"name": "r²SCAN with spin–orbit coupling", "program": "dft", "known_error": "In our tests on 11 semiconductors with no atom heavier than tellurium, r²SCAN's split-off energies were typically 5% under the measured ones (in Carrier and Wei, arXiv:cond-mat/0403409), while its gaps are usually too narrow, and its spin splittings have had only one test against measurement (Sakano et al., arXiv:1205.3005)."}, "notes": ["The bands, and so the gap, were made self-consistent with spin–orbit coupling, with no atom moved.", "The crystal has an inversion, which with time reversal keeps every level twofold, so no band's spins are split.", "The remaining notes are on the crystal's structure and ground state.", "The ground state's two gaps alone don't show whether spin–orbit coupling has inverted the bands.", "With spin–orbit coupling a gap in r²SCAN+rVV10 is usually too narrow, unless the bands are inverted, so it needn't be nearer the real one than the gap without."], "caution": "Some of these results are doubtful; see the notes after them.", "structure": {"cell": {"a": 10.31}, "sites": [["Rb", "8c", 0.25, 0.25, 0.25], ["U", "6b", 0, 0.5, 0.5], ["Sn", "2a", 0, 0, 0], ["S", "12d", 0.25, 0, 0.5], ["S", "12e", 0.2615, 0, 0]], "relaxed_in": "r²SCAN+rVV10", "starting_structure": "a calculated one from the Alexandria database"}, "values": {"r²SCAN_gap_without_the_coupling_eV": 0.46, "r²SCAN_gap_with_the_coupling_eV": 0.15, "valence_top_at": "P", "conduction_bottom_at": "Γ", "valence_spin_splitting_meV": 0, "valence_spin_splitting_coefficient_α_eV_Å": 0, "conduction_spin_splitting_meV": 0, "conduction_spin_splitting_coefficient_α_eV_Å": 0}, "ground_state": {"method": "r²SCAN+rVV10", "program": "dft", "energy_above_hull_meV_per_atom": 84, "magnetic_order": "none"}, "notes_on_the_results": {"notes": ["In so narrow a gap the coupling may have inverted the bands, which this calculation doesn't check.", "Without the coupling, the conduction edge at Γ is a threefold level. With it, the second pair of levels there lies 156 meV higher than the first, and the third 156 meV higher. The closest fit to one threefold level has a split-off energy of 156 meV. That doesn't count as a value, since without the coupling another level lies only 139 meV beyond it, and may be among those pairs.", "Without the coupling, the valence edge isn't a threefold level that lies clear of the other bands, so it gets no split-off energy.", "The remaining notes are on the crystal's structure and ground state.", "In r²SCAN+rVV10, a gap as narrow as this crystal's is often half the real one, or less."]}, "run_times": {"this_property": ["r²SCAN single point, 2 runs (20 atoms): 15 s (3×3×3 k-mesh) and 24 s (5×5×5 k-mesh) on 4 vCPUs (Intel Xeon).", "r²SCAN single point with band energies (20 atoms, 4×4×4 k-mesh, bands at 20 k-points): 11 s on 16 vCPUs (Intel Xeon).", "r²SCAN single point with band energies (20 atoms, 4×4×4 k-mesh, bands at 14 k-points): 32 s on 4 vCPUs (Intel Xeon).", "r²SCAN+SOC single point with band energies (20 atoms, 3×3×3 k-mesh, with a search for the band edges over many further k-points): 22 s on 16 vCPUs (Intel Xeon).", "Together these used 14 vCPU-minutes."]}}